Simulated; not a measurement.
{"formula": "C4H20MnN4O18V6", "space_group": "P-1", "property": "relaxed structure and formation energy", "method": {"name": "r²SCAN+U+rVV10 (U = 1.7 eV on Mn and 1 eV on V)", "program": "dft", "known_error": "On molecular and organic crystals with hydrogen in our tests, none with a Hubbard U, it put 14 formation energies 0.1 eV per atom below their measured enthalpies, and made volumes 5% too small, on average. Its competing phases and elements may have used one too. Put on one zero, their energies agreed within 0.13 meV per atom in nine of ten, but about one magnetic run in fifty ended in another state."}, "notes": ["The hull is built from a list of measured and predicted phases of these elements, in the same method. Most of those were relaxed by a learned potential and then loosely by DFT, which in a few left the potential's cell as it was.", "The energies of the metals with a U, and of O₂, F₂ and Cl₂, each have a shift that is fitted to measured formation enthalpies.", "The formation energy leaves out zero-point energy, which matters with so much hydrogen, and in our tests those of compounds rich in N–H bonds lay 0.06 to 0.19 eV per atom below their measured enthalpies.", "An organic compound can lie far above the hull and still keep, since its bonds change only over high barriers.", "The groups are judged by their atoms' distances, and leave out bonds to metals.", "A label such as N1 counts that element's sites, in the structure's order.", "Our list of phases has no other structure of this formula, so none was compared.", "In our tests on oxides, the gap in r²SCAN with a U missed measured ones by 0.5 eV on average, and was about as often too wide as too narrow.", "r²SCAN+U+rVV10 can choose the wrong magnetic order, or give one to a crystal that really has none."], "caution": "Some of these results are doubtful; see the notes after them.", "structure": {"cell": {"a": 8.007, "b": 8.363, "c": 8.714, "alpha": 77.78, "beta": 63.49, "gamma": 83.6}, "sites": [["N", "2i", 0.28, 0.6671, 0.2088], ["N", "2i", 0.3181, 0.3639, 0.8226], ["H", "2i", 0.1595, 0.7164, 0.2015], ["H", "2i", 0.2346, 0.2843, 0.9362], ["H", "2i", 0.245, 0.5737, 0.3166], ["H", "2i", 0.234, 0.4128, 0.7629], ["H", "2i", 0.2878, 0.8765, 0.3016], ["H", "2i", 0.3558, 0.6175, 0.0972], ["H", "2i", 0.3598, 0.4588, 0.8557], ["H", "2i", 0.4261, 0.1758, 0.6787], ["H", "2i", 0.4492, 0.6393, 0.4174], ["H", "2i", 0.4596, 0.8664, 0.0875], ["Mn", "1a", 0, 0, 0], ["V", "2i", 0.0241, 0.7133, 0.7443], ["V", "2i", 0.1737, 0.2285, 0.5345], ["V", "2i", 0.4151, 0.7915, 0.7554], ["C", "2i", 0.3872, 0.7958, 0.2185], ["C", "2i", 0.4799, 0.276, 0.7042], ["O", "2i", 0.014, 0.2164, 0.4469], ["O", "2i", 0.0544, 0.4686, 0.1608], ["O", "2i", 0.0719, 0.1603, 0.7496], ["O", "2i", 0.0828, 0.1641, 0.1078], ["O", "2i", 0.2308, 0.4187, 0.5027], ["O", "2i", 0.2695, 0.7149, 0.683], ["O", "2i", 0.2856, 0.9163, 0.8908], ["O", "2i", 0.381, 0.1121, 0.4242], ["O", "2i", 0.4798, 0.6331, 0.8668]], "relaxed_in": "r²SCAN+U+rVV10 (U = 1.7 eV on Mn and 1 eV on V)", "before_relaxation": {"source": "a measured one from the Crystallography Open Database", "space_group": "P-1", "cell": {"a": 8.074, "b": 8.522, "c": 8.794, "alpha": 77.83, "beta": 63.44, "gamma": 83.6}, "sites": [["N", "2i", 0.2781, 0.6632, 0.2137], ["N", "2i", 0.323, 0.3638, 0.8128], ["H", "2i", 0.1724, 0.7043, 0.2094], ["H", "2i", 0.2476, 0.299, 0.9092], ["H", "2i", 0.2517, 0.5863, 0.3083], ["H", "2i", 0.2579, 0.4144, 0.7556], ["H", "2i", 0.2989, 0.8676, 0.2854], ["H", "2i", 0.3469, 0.6182, 0.12], ["H", "2i", 0.3656, 0.4384, 0.8446], ["H", "2i", 0.4412, 0.1861, 0.677], ["H", "2i", 0.4472, 0.6547, 0.4065], ["H", "2i", 0.4548, 0.8484, 0.1022], ["Mn", "1a", 0, 0, 0], ["V", "2i", 0.0219, 0.7167, 0.7483], ["V", "2i", 0.1752, 0.2214, 0.5291], ["V", "2i", 0.4119, 0.79, 0.7584], ["C", "2i", 0.3845, 0.7914, 0.2188], ["C", "2i", 0.485, 0.2745, 0.7022], ["O", "2i", 0.0172, 0.2112, 0.4396], ["O", "2i", 0.0566, 0.4623, 0.1624], ["O", "2i", 0.0757, 0.1515, 0.7412], ["O", "2i", 0.0845, 0.1687, 0.0991], ["O", "2i", 0.2272, 0.4087, 0.5035], ["O", "2i", 0.2662, 0.714, 0.6863], ["O", "2i", 0.2842, 0.9116, 0.8952], ["O", "2i", 0.3858, 0.1134, 0.4174], ["O", "2i", 0.4764, 0.634, 0.8673]]}}, "values": {"formation_energy_eV_per_atom": -1.251, "energy_above_hull_meV_per_atom": 110, "band_gap_eV": 1.94, "gap_is_direct": false, "least_direct_gap_eV": 2.02, "density_g_per_cm3": 2.51, "volume_Å3_per_atom": 9.63, "magnetic_order": "ferromagnetic", "kind_of_order_is_decided_in_this_method": false, "net_moment_μB_per_formula_unit": 5.0, "covalent_groups_of_non_metals_per_formula_unit": {"C2H10N2": 2}, "dimensions_of_bonding": 2, "is_polar": false, "nearest_neighbours_Å": {"N–H": 1.03, "H–C": 1.09, "V–O": 1.62, "H–O": 1.65, "Mn–O": 2.12}, "neighbours": {"N1 and N2": "3 H at 1.03 to 1.05 Å and 1 C at 1.48 to 1.49 Å", "H1, H3, H6 and H7": "1 N at 1.03 to 1.04 Å, facing 1 O at 1.78 to 1.93 Å (N–H···O 153 to 168°)", "H2": "1 N at 1.05 Å, facing 1 O at 1.65 Å (N–H···O 173°)", "H4": "1 N at 1.03 Å, facing 1 O at 2.27 Å (N–H···O 137°)", "H5, H8, H9 and H10": "1 C at 1.09 Å", "Mn": "6 O (2 at 2.12, 2 at 2.15 and 2 at 2.17 Å) [MnO₆ octahedron, angles 85 to 95°]", "V1, V2 and V3": "4 O at 1.62 to 1.80 Å [VO₄ tetrahedron, uneven bonds, angles 107 to 113°]", "C1 and C2": "2 H at 1.09 Å (109° apart), 1 N at 1.48 to 1.49 Å and 1 C at 1.51 Å (N–C–C 112 to 113°)", "O1, O6 and O8": "2 V at 1.78 to 1.80 Å (122 to 142° apart)", "O2, O5 and O9": "1 V at 1.62 to 1.65 Å", "O3 and O7": "1 V at 1.66 to 1.67 Å and 1 Mn at 2.15 to 2.17 Å (V–O–Mn 137 to 160°)", "O4": "1 H at 1.65 Å (bonded to another atom), 1 V at 1.68 Å and 1 Mn at 2.12 Å (V–O–Mn 137°)"}, "shortest_distances_of_other_pairs_Å": {"V–V": 3.14, "Mn–V": 3.54}, "lowest_mixture_of_other_formulas": [{"formula": "NH4CH2O2N", "space_group": "Ibam", "share_of_atoms": 0.415, "formation_energy_eV_per_atom": -0.74, "structure_is_from": "the Materials Project"}, {"formula": "V(OH)3", "space_group": "R-3", "share_of_atoms": 0.264, "formation_energy_eV_per_atom": -1.631, "structure_is_by_analogy": true}, {"formula": "VO(OH)", "space_group": "Pnma", "share_of_atoms": 0.151, "formation_energy_eV_per_atom": -2.016, "structure_is_from": "the Materials Project"}, {"formula": "MnV2O4", "space_group": "I4_1/a", "share_of_atoms": 0.132, "formation_energy_eV_per_atom": -2.419, "structure_is_from": "the Materials Project"}, {"formula": "C", "share_of_atoms": 0.038}], "energy_above_that_mixture_meV_per_atom": 110}, "measured": ["Measured at an unlisted temperature: a = 8.074 Å, b = 8.522 Å, c = 8.794 Å, α = 77.83°, β = 63.44° and γ = 83.60° (Law and Williams, Chemistry of Materials, 2000; COD 4000010). The relaxed volume is 3.5% smaller. In the measured cell, the relaxed fractional coordinates put every atom but H within 0.11 Å of its measured place, and every H within 0.23 Å. A measured place of H is often rough, above all where it was found with X-rays, which hardly see H and put it too near the atom that it is bonded to.", "Measured: volume 9.98 Å³/atom (293 K, diffraction)."], "notes_on_the_results": {"notes": ["DFT reaches this structure both by itself and after a learned potential has taken the relaxation's first steps. No distortion of lower symmetry was looked for, except any that an order of spins or orbitals brings, so the crystal may be unstable against one.", "Through its 6 O, Mn shares corners with 6 V. Through its 4 O, each V shares corners with 1 Mn and 2 V (V–O–V 122 to 142°). That count leaves out N and C.", "The strongest bonds, judged by their lengths, form layers and separate C₂H₁₀N₂ groups, and the shortest contact between those is H–O at 1.65 Å. Between atoms other than H it is N–O at 2.70 Å.", "The formation energy is relative to N₂ molecules, H₂ molecules, Mn's fitted energy, V's fitted energy, graphite and O₂'s fitted energy.", "The relaxed crystal is itself among the listed phases, and the Materials Project or the COD lists a sample in its space group.", "The magnetic order is undecided, since the lowest states are too close to rank with confidence. The spins lie 8.0 Å or more apart and hardly couple, so they would be paramagnetic at all but the lowest temperatures.", "Occupations of the d shells' natural orbitals, out of 1 for each spin, with U = 1.7 eV on Mn and 1 eV on V: Mn, majority 0.99 × 3, 0.96, 0.94 and minority 0.09 × 2, 0.03 × 3; V1, majority 0.39, 0.36, 0.33, 0.30, 0.29 and minority 0.38, 0.35, 0.32, 0.29, 0.26; V2, majority 0.38, 0.36, 0.32, 0.30, 0.29 and minority 0.37, 0.34, 0.32, 0.30, 0.27; V3, majority 0.38, 0.36, 0.32, 0.31, 0.29 and minority 0.37, 0.35, 0.31, 0.29, 0.27.", "The band gap is indirect, from the zone-boundary point k = (0.5, 0.5, 0) to the zone-boundary point k = (0.5, 0.5, 0.5). Both edges of the gap belong to the majority spin. The least direct gap within one spin lies at the zone-boundary point k = (0.5, 0.5, 0.5). Here k is in the reciprocal axes of the conventional cell."]}, "run_times": {"relaxation_and_ground_state": ["The learned potential PET-OMat, first guess at the structure, which DFT may not use (53 atoms): 16 s on 4 vCPUs (Intel Xeon).", "r²SCAN+U+rVV10 single point, 16 runs (spin-polarised): from 11 s (53 atoms, 3×3×3 k-mesh, light settings) to 36 s (106 atoms, 12 k-points, light settings) on 16 vCPUs (AMD EPYC), summing to 6.6 min.", "r²SCAN+U+rVV10 relaxation, 5 runs (spin-polarised): from 34 s (53 atoms, 12 k-points, 9 steps) to 2.4 min (106 atoms, 50 k-points, 2 steps) on 16 vCPUs (AMD EPYC), summing to 7.5 min.", "r²SCAN+U+rVV10 single point with band energies, 3 runs (53 atoms, 100 k-points, spin-polarised): from 92 s (bands at 45 k-points) to 1.9 min (bands at 93 k-points) on 16 vCPUs (AMD EPYC), summing to 5.0 min.", "Together these used 5.1 vCPU-hours."]}}